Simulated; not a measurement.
{"formula": "PtAu14Zn", "space_group": "Amm2", "property": "plasma frequency and Fermi velocity", "method": {"name": "r²SCAN", "program": "The DFT code and BoltzTraP2 26.3.1", "known_error": "In our tests on 28 metals, its plasma frequencies missed the measured ones by 13% in the median and were mostly too high, most of all in the magnets Fe and FeSn, at 1.7 and 2.6 times the measured."}, "notes": ["BoltzTraP2 interpolated the bands from 12909 irreducible k-points. The sums over the Fermi surface are at 300 K, without spin–orbit coupling. The plasma frequency is Drude's, unscreened. All electrons are taken to have one mean free path λ, which isn't calculated. Correlations that make electrons heavier are left out."], "structure": {"cell": {"a": 9.61, "b": 5.749, "c": 9.953}, "sites": [["Pt", "2a", 0, 0, 0], ["Au", "2b", 0.5, 0, 0.1658], ["Au", "2b", 0.5, 0, 0.6653], ["Au", "4c", 0.247, 0, 0.3332], ["Au", "4c", 0.25, 0, 0.8325], ["Au", "4d", 0, 0.2494, 0.2526], ["Au", "4e", 0.5, 0.2489, 0.417], ["Au", "8f", 0.2418, 0.2482, 0.5809], ["Zn", "2a", 0, 0, 0.4998]], "relaxed_in": "r²SCAN", "starting_structure": "a calculated one from the Alexandria database"}, "values": {"plasma_frequency_eV": 5.57, "rms_fermi_velocity_1e5_m_per_s": 9.16, "resistivity_times_mean_free_path_1e-16_ohm_m2": 16.1, "lowest_plasma_frequency_eV": 5.41, "highest_plasma_frequency_eV": 5.85, "resistivity_times_mean_free_path_along_best_axis_1e-16_ohm_m2": 14.8, "resistivity_times_mean_free_path_along_worst_axis_1e-16_ohm_m2": 17.6}, "ground_state": {"method": "r²SCAN", "program": "dft", "energy_above_hull_meV_per_atom": 42, "magnetic_order": "none"}, "notes_on_the_results": {"notes": ["The plasma frequency is 5.85 eV along b, 5.43 along a and 5.41 along c, with a root mean square of 5.57. On their own k-mesh, these sums have 0.24 states per eV and atom at the Fermi level.", "The resistivity times λ is 14.8 × 10⁻¹⁶ Ω m² along b, 16.1 along c and 17.6 along a, with a harmonic mean of 16.1."]}, "run_times": {"this_property": ["r²SCAN single point with band energies, 47 runs (16 atoms, 180 k-points): from 25 s (bands at 60 k-points) to 5.2 min (bands at 614 k-points) on 16 vCPUs, summing to 2.3 h.", "BoltzTraP2, band interpolation and Boltzmann transport, 5 runs (16 atoms, 8 bands): from 7 s (60 irreducible k-points) to 41 s (2,349 irreducible k-points) on 4 vCPUs (Intel Xeon), summing to 90 s.", "BoltzTraP2, band interpolation and Boltzmann transport, 2 runs (16 atoms, 8 bands): 2.0 min (6,355 irreducible k-points) and 9.5 min (12,909 irreducible k-points) on 32 vCPUs.", "Together these used 43 vCPU-hours."]}}